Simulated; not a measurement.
{"defect": "Nb in place of Hf", "place": "3.1 Å from the electrode's outer plane at interface 1, in the monoclinic HfO₂", "stack": "monoclinic HfO₂(010) between TiN(001) electrodes", "series": ["Nb in place of the oxide's cation, in a stack of monoclinic HfO₂(010) between TiN(001) electrodes, by its depth", "Impurities in place of the oxide's cation at interface 1, in a stack of monoclinic HfO₂(010) between TiN(001) electrodes, by the element", "Nb in place of the oxide's cation at the interface, for monoclinic HfO₂ between electrodes, by the electrode"], "model": "The clean cell has 288 atoms and an area of 107 Å², with sides of 10.6 and 10.7 Å. It repeats the electrode and the oxide with no vacuum, so it's a shorted capacitor with two interfaces, whose outer planes of metal are 21.5 Å apart. The electrode is 5 atomic planes of rock-salt TiN(001). It's strained by +2.5% and −3.0% in the plane, to fit the oxide, which has r²SCAN's lattice. The oxide has its exact formula, with no further oxygen for the electrode. From interface 1 to 2, its planes of 8 cations have 12, 12, 16, 16, 16, 16, 13 and 11 O atoms before, between and after them. The electrode has drawn O outwards, so that the oxide's outer layers are rebuilt and have O vacancies of their own. The learned potential PET-MAD annealed its faces from 2200 K, with springs that kept the electrode whole and the layers from mixing. r²SCAN took the lowest of 3 such stacks, tried 14 local disturbances on it (none of the last round lowered it by over 0.06 eV), and relaxed its atoms and period. It is one model, and a real interface has many structures. ", "method": "Plane-wave PAW DFT, with waves that fade out about a cutoff of 510 eV and end at 561, a shifted 2×2×1 k-mesh and 0.2 eV of Gaussian smearing, extrapolated to none. The meta-GGA r²SCAN relaxed all the atoms. The screened hybrid HSE06, the meta-GGA LAK and the GGA PBEsol are single points on its structures. Each functional's last run had a search for lower electronic states, and a free spin unless a note says otherwise. A hybrid gives the oxide the widest gap of these, and is the least suited to the metal. The learned potential PET-MAD relaxed 12 starts at this site. r²SCAN relaxed 2 of the resulting forms. Before r²SCAN's lowest form was chosen, another learned potential relaxed 64 distortions of the best so far, and r²SCAN relaxed 2 of the new forms that it gave. The lattice is the clean stack's. Every formation energy includes r²SCAN's step to a 4×4×1 mesh, which is −0.01 eV. The oxide's band edges are its bulk's in the same functional, lined up by the potential at its inner atoms. The cell is neutral, so any charge on the defect comes from the electrodes, whose Fermi level sets it. Every value is for this cell's 9.4 × 10¹³ defects per cm², with no correction to a lone defect. Inside the oxide that density favours smaller charges, lowers a positive defect's levels and raises a negative one's. No value has vibrations or temperature.", "known_errors": "Against 10 measured barriers for electrons, in stacks with stoichiometric interfaces, HSE06 was 1.34 eV off on average (42% of their size), mostly too low. That failed our check, as it did no better between like cases than predicting no change. Against 8 measured barriers for electrons, in stacks with oxidised interfaces, HSE06 was 0.80 eV off on average (25% of their size), mostly too low. That failed our check, as it did no better between like cases than predicting no change. A defect's shift of the barrier had the measured sign in 9 of 9 cases in HSE06, as a median over sites, though 7 of those medians were under 0.1 eV. No formation energy or size of a shift was checked. Where this model's barriers differ from a real gate's, a defect inside the oxide can take another charge there, and its energy differs by about its charge times that. In r²SCAN, doubling the cell's area (at one k-point) lowered the formation energies of charged defects inside the oxide by 0.07 to 0.21 eV in HfO₂ (four cases, averaging 3.5% of their mean size) and by 0.4 to 0.5 eV in SiO₂ (three, 23%). It moved two in amorphous Al₂O₃ by −0.1 and +0.7 eV, the second of which had rebuilt the small cell's glass, and two at an interface by up to 0.06 eV. A harder search, from other random starts, agreed within 0.02 eV in 22 of 23 sampled cases, and lowered one O vacancy in a glass by 1.4 eV (23%). Both used only PET-MAD. Further starts from another learned potential lowered 5 of 50 cases by over 0.1 eV, by a median of 0.4 eV (19%) and up to 4.8, and the method says whether this case had those. No search annealed, so a lower form can still be missed, above all in a glass.", "notes": ["In r²SCAN O137 has left its site, 4.2 Å from the electrode's outer plane at interface 1, in the monoclinic HfO₂, for a place 1.7 Å away and 4.3 Å from the electrode's outer plane at interface 1, in the monoclinic HfO₂. So the values are of the defect together with that rearrangement.", "In r²SCAN the bonding also changed over 5 Å from the defect (Hf153–O169), which is particular to this model, and the bands' shifts include that dipole.", "The barrier's shift is this form's, and not the defect's in general. In r²SCAN another form, in which no atom has left its site, is 0.27 eV higher, and at this cell's density shifts it by −0.11 eV instead of +0.19.", "The clean oxide has filled states of its own in its gap, 0.6 eV under the Fermi level in r²SCAN."], "conventions": "A formation energy exchanges atoms with bcc Nb and hcp Hf. A solid element has its r²SCAN structure and no spin, and a hybrid's energy for a metal is a doubtful zero. Edges and peaks count from the Fermi level, and the near atoms' places from the defect, with z rising through the oxide from interface 1 to 2. The barrier runs from the Fermi level to the oxide's conduction edge. The bands' shift fades towards a far electrode because the two are shorted. The barrier's shift follows that of the bands back to the nearer interface, and a positive one raises the electrode's effective work function. A peak is one in the density of Kohn–Sham states on the oxide's atoms near the defect, between −5 and +2.8 eV, and isn't a charge transition level. An orbital of both spins that lay wholly on those atoms would count as two states.", "the_site_in_the_clean_stack_in_r²SCAN": [{"atom": "Hf136", "bonds_angstrom": ["O 1.96", "O 2.08", "O 2.11", "O 2.16", "O 2.21", "O 2.25", "O 2.78"], "bader_charge": 2.73}], "formation_energy_eV": {"HSE06": 2.93, "LAK": 2.72, "r²SCAN": 3.04, "PBEsol": 3.07}, "shift_of_that_barrier_eV": {"HSE06": 0.19, "LAK": 0.21, "r²SCAN": 0.19, "PBEsol": 0.08}, "agreement_of_the_functionals": {"formation_energy": "the same sign in all, with a spread of 0.35 eV, or 12% of its mean size", "shift_of_the_barrier": "the same sign in all, with a spread of 0.13 eV, or 78% of its mean size"}, "relaxed_structure": {"r²SCAN": {"bonds_angstrom": {"Nb289": {"O128": 1.88, "O140": 1.96, "O141": 2.02, "O151": 2.12, "O146": 2.24, "O123": 2.4}}, "new_bonds_between_host_atoms_angstrom": {"Hf134–O137": 2.13, "O137–Hf158": 2.12, "O138–Hf153": 2.02}, "broken_bonds_angstrom": {"Hf129–O137": 3.41, "Hf129–O141": 2.9, "Hf153–O169": 2.85}, "largest_move_of_a_host_atom_angstrom": {"within 5 Å": 1.73, "beyond": 0.7}, "near_atoms_angstrom": {"Nb289": [0.0, 0.0, 0.0], "O128": [0.22, -1.53, -1.07], "O140": [-1.61, -0.37, 1.06], "O141": [0.76, 1.34, 1.31], "O151": [1.08, -1.18, 1.39], "O146": [-1.43, 1.53, -0.79], "O123": [2.18, 0.39, -0.92], "N102": [0.56, 0.78, -3.09], "Hf155": [2.26, 0.25, 2.34], "O126": [0.95, 2.93, -1.06], "Ti114": [0.24, -1.29, -3.12], "Hf132": [-0.25, -3.47, -0.75], "Hf129": [2.77, 2.18, -0.61], "Ti118": [-1.42, 1.21, -3.09], "Hf134": [-0.8, 3.56, -0.38], "N116": [-1.78, -0.87, -3.12], "Hf158": [-0.14, 2.59, 2.7]}}}, "other_minima_without_the_electronic_search": {"r²SCAN": [{"eV_higher": 0.27, "bonded_to": "six O"}, {"eV_higher": 1.2, "bonded_to": "five O and one N"}]}, "electrons": {"HSE06": {"oxide_edges_nearest_the_defect_in_the_clean_stack_eV": {"valence": -4.67}, "those_edges_as_the_layer_of_defects_shifts_them_eV": {"valence": -4.58, "conduction": 1.11}, "peaks_that_it_adds_in_that_gap": [{"eV": -1.33, "state": "filled", "states_on_the_near_atoms": 0.9, "mostly_on": ["Nb289"]}], "bader_electrons_gained_by_the_electrode": -0.03, "bader_charges": {"Nb289": 2.54, "O128": -1.28, "O140": -1.29, "O141": -1.36, "O151": -1.34, "O146": -1.4, "O123": -1.3}, "their_changes_from_the_clean_stack": {"O128": 0.05, "O140": 0.04, "O141": 0.02, "O151": 0.01, "O146": 0.01, "O123": 0.05}, "spin_on_the_near_atoms_muB": 0.95, "shift_of_the_oxide's_bands_eV_by_distance_from_that_interface": {"6 Å": 0.12, "9 Å": 0.11, "11 Å": 0.1, "14 Å": 0.06, "17 Å": 0.03}}, "LAK": {"oxide_edges_nearest_the_defect_in_the_clean_stack_eV": {"valence": -3.98}, "those_edges_as_the_layer_of_defects_shifts_them_eV": {"valence": -3.88, "conduction": 0.92}, "peaks_that_it_adds_in_that_gap": [{"eV": -0.69, "state": "filled", "states_on_the_near_atoms": 1.0, "mostly_on": ["Nb289"]}], "bader_electrons_gained_by_the_electrode": -0.05, "bader_charges": {"Nb289": 2.53, "O128": -1.27, "O140": -1.29, "O141": -1.36, "O151": -1.34, "O146": -1.4, "O123": -1.3}, "their_changes_from_the_clean_stack": {"O128": 0.06, "O140": 0.05, "O141": 0.02, "O151": 0.01, "O146": 0.02, "O123": 0.05}, "spin_on_the_near_atoms_muB": 0.96, "shift_of_the_oxide's_bands_eV_by_distance_from_that_interface": {"6 Å": 0.14, "9 Å": 0.12, "11 Å": 0.1, "14 Å": 0.06, "17 Å": 0.03}}, "r²SCAN": {"oxide_edges_nearest_the_defect_in_the_clean_stack_eV": {"valence": -3.81}, "those_edges_as_the_layer_of_defects_shifts_them_eV": {"valence": -3.72, "conduction": 0.87}, "peaks_that_it_adds_in_that_gap": [{"eV": -0.48, "state": "filled", "states_on_the_near_atoms": 1.0, "mostly_on": ["Nb289"]}], "bader_electrons_gained_by_the_electrode": -0.03, "bader_charges": {"Nb289": 2.5, "O128": -1.25, "O140": -1.27, "O141": -1.34, "O151": -1.31, "O146": -1.38, "O123": -1.27}, "their_changes_from_the_clean_stack": {"O128": 0.05, "O140": 0.04, "O141": 0.02, "O151": 0.01, "O146": 0.01, "O123": 0.05}, "spin_on_the_near_atoms_muB": 0.93, "shift_of_the_oxide's_bands_eV_by_distance_from_that_interface": {"6 Å": 0.12, "9 Å": 0.1, "11 Å": 0.09, "14 Å": 0.06, "17 Å": 0.03}}, "PBEsol": {"oxide_edges_nearest_the_defect_in_the_clean_stack_eV": {"valence": -3.33}, "those_edges_as_the_layer_of_defects_shifts_them_eV": {"valence": -3.31, "conduction": 0.66}, "peaks_that_it_adds_in_that_gap": [{"eV": -0.07, "state": "at the Fermi level", "states_on_the_near_atoms": 1.2, "mostly_on": ["Nb289"]}], "bader_electrons_gained_by_the_electrode": 0.0, "bader_charges": {"Nb289": 2.43, "O128": -1.2, "O140": -1.2, "O141": -1.28, "O151": -1.25, "O146": -1.32, "O123": -1.22}, "their_changes_from_the_clean_stack": {"O128": 0.05, "O140": 0.05, "O141": 0.03, "O151": 0.01, "O146": 0.01, "O123": 0.04}, "spin_on_the_near_atoms_muB": 0.76, "shift_of_the_oxide's_bands_eV_by_distance_from_that_interface": {"6 Å": 0.04, "9 Å": 0.04, "11 Å": 0.04, "14 Å": 0.02, "17 Å": 0.01}}}, "run_times": ["search of the defect's forms with the learned potential PET-MAD (288 atoms): 136 s on 16 vCPUs (Intel Xeon).", "relaxation with r²SCAN, 5 runs (288 atoms): 193 to 1,026 s each on 16 vCPUs (AMD EPYC, Intel Xeon, Intel Xeon 6975P-C).", "single point with r²SCAN, 4 runs (288 atoms): 371 to 2,062 s each on 32 vCPUs (AMD EPYC, AMD EPYC 9755, Intel Xeon).", "relaxations with a learned potential, and not DFT (288 atoms): 18 s on one shared H100.", "relaxation with r²SCAN (288 atoms): 1,793 s on 32 vCPUs (AMD EPYC 9755).", "single point with r²SCAN (288 atoms): 1,952 s on 60 vCPUs (AMD EPYC).", "relaxation with r²SCAN (288 atoms): 28 s on one H100.", "single point with HSE06 (288 atoms): 215 s on one H200.", "run in the DFT code that needed a larger machine (288 atoms): 1,755 s on 60 vCPUs (AMD EPYC).", "single point with HSE06 (288 atoms): 261 s on one H100.", "single point with LAK, 2 runs (288 atoms): 1,003 to 2,537 s each on 32 vCPUs (AMD EPYC 9755, Intel Xeon).", "single point with PBEsol, 2 runs (288 atoms): 452 to 1,813 s each on 32 vCPUs (AMD EPYC, AMD EPYC 9755)."]}